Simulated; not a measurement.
{"formula": "Nb2SnC", "space_group": "P6_3/mmc", "property": "relaxed structure and ground state", "method": {"name": "r²SCAN0", "program": "dft", "in_general": "The crystal is relaxed with density functional theory in a plane-wave PAW code, using r²SCAN0, a hybrid of r²SCAN with a quarter of exact exchange, with spin. DFT starts from a learned potential's guess (PET-MAD or PET-OMat) where that lies near the starting structure, and from the starting structure too where the guess goes far. A few collinear magnetic orders are tried wherever a moment survives, and the relaxation keeps the starting symmetry unless such an order lowers it. All this is at 0 K, for perfectly ordered crystals, without zero-point energy, spin–orbit coupling, a Hubbard U or long-range dispersion forces. Here r²SCAN relaxes each crystal first and searches its magnetic orders. r²SCAN0 then relaxes it again on a coarser k-mesh, and its energy is corrected to the usual mesh by the change that r²SCAN shows between the two. In HSE06, where we tested it, that leaves an error of about 2 meV per atom in an insulator, and up to 20 in a metal. Where both functionals give a crystal no moments and a gap of over 0.15 eV, and r²SCAN shows that the coarser mesh displaces its structure, that is corrected in the same way."}, "notes": ["r²SCAN0 began from r²SCAN's result, and ran on a coarser k-mesh. Its energy is corrected to the usual mesh by the change that r²SCAN shows between the two, which in a metal leaves it uncertain by 5 to 20 meV per atom."], "values": {"volume_Å3_per_atom": 15.58, "density_g_per_cm3": 8.44, "formation_energy_eV_per_atom": -0.556, "band_gap_eV": 0.0, "magnetic_order": "none"}, "structure": {"cell": {"a": 3.246, "c": 13.654}, "sites": [["Nb", "4f", "1/3", "2/3", 0.5827], ["Sn", "2c", "1/3", "2/3", 0.25], ["C", "2a", 0, 0, 0]], "relaxed_in": "r²SCAN0", "starting_structure": "a calculated one from the Materials Project", "before_relaxation": {"space_group": "P6_3/mmc", "cell": {"a": 3.283, "c": 13.769}, "sites": [["Nb", "4f", "1/3", "2/3", 0.5833], ["Sn", "2c", "1/3", "2/3", 0.25], ["C", "2a", 0, 0, 0]]}}, "notes_on_the_results": {"notes": ["Relaxed Nb₂SnC: space group P6_3/mmc, 8 atoms in the primitive cell, 15.58 Å³ per atom, 8.44 g/cm³", "Neighbours: Nb has 3 C at 2.19 Å, 9 Nb (3 at 2.93 and 6 at 3.25 Å) and 3 Sn at 2.95 Å. Sn has 6 Nb at 2.95 Å and 6 Sn at 3.25 Å [anticuboctahedron]. C has 6 Nb at 2.19 Å [CNb₆ octahedron, angles 84 to 96°].", "Formation energy: −0.556 eV per atom, from bcc Nb (space group Im-3m), grey Sn (space group Fd-3m) and graphite (space group P6_3/mmc).", "Magnetism: no moments. No lower state with moments came from a search in r²SCAN, or from a start with high spins in r²SCAN0.", "r²SCAN had relaxed the crystal to 15.91 Å³ per atom.", "Band gap (r²SCAN0): none, so it is a metal."]}, "run_times": {"this_calculation": ["r²SCAN single point, 7 runs (8 atoms): from 4 s (128 k-points) to 21 s (900 k-points) on 4 vCPUs, summing to 64 s.", "r²SCAN relaxation, 2 runs (8 atoms, 4 steps): 15 s (432 k-points) and 22 s (900 k-points) on 4 vCPUs (Intel Xeon Platinum 8488C).", "r²SCAN0 single point, 3 runs (8 atoms, 128 k-points): from 19 s to 1.8 min (spin-polarised) on 16 vCPUs (AMD EPYC), summing to 3.0 min.", "r²SCAN0 relaxation (8 atoms, 128 k-points, 6 steps): 1.9 min on 16 vCPUs (AMD EPYC).", "Together these used 84 vCPU-minutes."]}}